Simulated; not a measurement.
{"formula": "MgNiSnO4", "space_group": "Imma", "property": "lattice thermal conductivity", "of": {"temperature_K": 300}, "method": {"name": "the phonons' Boltzmann equation with three-phonon, four-phonon and isotope scattering but none by spins, and wave-like tunnelling between branches, on forces from r²SCAN+U", "program": "The DFT code, phono3py 4.13 and FourPhonon 1.3, with our own scripts for the force constants", "known_error": "In our test of r²SCAN near 300 K on 44 crystals that are bonded in three dimensions, it lay typically 13% above single crystals' measured values and 50% above polycrystals', and one in ten was off by a factor of 2. None of those was a metal or a magnet, or held hydrogen."}, "notes": ["The conductivity is a mean over directions, for the perfect lattice as it is at 0 K, whether or not that survives to this temperature.", "The force constants were fitted to the forces in 50 randomly displaced supercells, with Born charges found by perturbation theory with PBEsol+U, on the crystal as relaxed in that, with a U of 6.2 eV on Ni.", "The forces are those of the antiferromagnetic state that was calculated, at 0 K. Heat that the spins carry is left out, and so is their scattering of phonons. That scattering would lower the lattice's part, above all where the spins are disordered. In our test at 300 K, MnF₂, MnO and MnTe, and NiO and Fe₂O₃ with a U, came out at 0.7 to 1.4 times their measured conductivities, but Cr₂O₃ at 3.4 times.", "The strongest bonds set the cubic forces' share, which says little of a loosely held atom.", "The carriers' medians are weighted by the heat that each mode carries, and that of the free path needn't be the product of the other two. These medians follow whichever modes still carry the heat, so more scattering can raise them.", "Branches are counted from the lowest at each wavevector.", "The phonons' mesh has 630 wavevectors, and a listed mode's share of the heat is that of all its equivalent wavevectors together. The modes nearest Γ also stand for the longer waves that the mesh misses, so their shares, and those of the lowest frequencies, depend on the mesh.", "Tunnelling between branches is in the conductivity, and is left out of the shares of the heat and of the medians.", "The crystal is taken as perfectly ordered, and any mixing of its elements on one kind of site, as in a solid solution, would usually lower the conductivity, and greatly if their masses differ widely.", "An element's sites are numbered in the order in which the structure lists them.", "The heat capacity and the diffusivity too are the vibrations' alone.", "Wavevectors q are in the reciprocal axes of the conventional cell.", "The values leave out spin–orbit coupling.", "The remaining notes are on the crystal's structure and ground state.", "In our tests on oxides of divalent Mn or Ni, the gap in r²SCAN with a U was mostly too narrow, by up to 1.8 eV.", "r²SCAN+U can choose the wrong magnetic order, or give one to a crystal that really has none."], "structure": {"cell": {"a": 6.034, "b": 6.218, "c": 8.562}, "sites": [["Mg", "4e", 0, 0.25, 0.6344], ["Ni", "4c", 0.25, 0.25, 0.25], ["Sn", "4a", 0, 0, 0], ["O", "8h", 0, 0.0173, 0.2369], ["O", "8i", 0.2327, 0.25, 0.0035]], "relaxed_in": "r²SCAN+U (U = 2.4 eV on Ni)", "starting_structure": "a calculated one from the Alexandria database"}, "values": {"conductivity_W_per_m_K": 26, "conductivity_by_axis_W_per_m_K": {"a": 25, "b": 30, "c": 24}, "isotopically_pure_conductivity_W_per_m_K": 27, "conductivity_in_100_nm_grains_W_per_m_K": 10, "conductivity_by_axis_within_one_100_nm_grain_W_per_m_K": {"a": 9.1, "b": 13, "c": 9.0}, "frequency_below_which_heat_is_carried_in_100_nm_grains_cm-1": {"50%": 97, "90%": 266}, "percent_of_heat_by_the_lowest_three_branches_in_100_nm_grains": 68, "lattice_thermal_diffusivity_mm2_per_s": 9.5, "isochoric_heat_capacity_MJ_per_m3_K": 2.73, "heat_carriers": {"median_free_path_nm": 180, "median_speed_km_per_s": 3.7, "median_lifetime_ps": 46, "percent_of_heat_capacity_that_carries_half_the_heat": 0.55}, "frequency_below_which_heat_is_carried_cm-1": {"50%": 65, "90%": 152}, "percent_of_heat_by_frequency_cm-1": {"0 to 25": 6, "25 to 50": 25, "50 to 75": 27, "75 to 100": 18, "100 to 125": 10, "125 to 150": 4, "150 to 175": 3, "175 to 200": 2, "200 to 225": 1, "over 225": 5}, "percent_of_heat_by_branch": {"1": 25, "2": 39, "3": 22, "4": 2, "5": 2, "6": 3, "7 to 42": 7}, "modes_that_carry_the_most_heat": [{"branch": 2, "at": "q = (1/9, 0, 0)", "equivalent_wavevectors": 2, "frequency_cm-1": 23, "speed_km_per_s": 3.8, "lifetime_ps": 630, "percent_of_heat": 4.2}, {"branch": 2, "at": "q = (1/9, 1/7, 1/5)", "equivalent_wavevectors": 8, "frequency_cm-1": 50, "speed_km_per_s": 3.9, "lifetime_ps": 130, "percent_of_heat": 3.7}, {"branch": 3, "at": "q = (1/9, 0, 0)", "equivalent_wavevectors": 2, "frequency_cm-1": 40, "speed_km_per_s": 6.4, "lifetime_ps": 180, "percent_of_heat": 3.4}, {"branch": 3, "at": "q = (0, 1/7, 0)", "equivalent_wavevectors": 2, "frequency_cm-1": 57, "speed_km_per_s": 7.2, "lifetime_ps": 97, "percent_of_heat": 3.2}, {"branch": 1, "at": "q = (0, 0, 1/5)", "equivalent_wavevectors": 2, "frequency_cm-1": 30, "speed_km_per_s": 3.8, "lifetime_ps": 330, "percent_of_heat": 3.1}, {"branch": 1, "at": "q = (1/9, 1/7, 0)", "equivalent_wavevectors": 4, "frequency_cm-1": 38, "speed_km_per_s": 4.0, "lifetime_ps": 170, "percent_of_heat": 2.6}, {"branch": 2, "at": "q = (0, 0, 1/5)", "equivalent_wavevectors": 2, "frequency_cm-1": 32, "speed_km_per_s": 4.1, "lifetime_ps": 220, "percent_of_heat": 2.4}, {"branch": 2, "at": "q = (1/9, 1/7, 0)", "equivalent_wavevectors": 4, "frequency_cm-1": 39, "speed_km_per_s": 3.9, "lifetime_ps": 150, "percent_of_heat": 2.3}], "heat_capacity_weighted_anharmonic_linewidth_percent_of_frequency": 0.91, "cubic_forces_at_classical_thermal_displacements_percent_of_harmonic": 15, "four_phonon_percent_of_heat_carrying_phonons_scattering": 3, "tunnelling_percent_of_conductivity": 1}, "ground_state": {"method": "r²SCAN+U", "program": "dft", "energy_above_hull_meV_per_atom": 12, "magnetic_order": "antiferromagnetic"}, "notes_on_the_results": {"notes": ["The conductivity would be 3% higher without four-phonon scattering, and unchanged in the relaxation-time approximation.", "Our own correction for the longest sound waves, which phono3py's mesh samples poorly, gives 16% of the conductivity.", "The grains' walls are taken to scatter every phonon. The conductivity in grains includes 0.33 W/(m K) of tunnelling, which was calculated again with the walls' scattering added to the modes' widths. The values by axis within one grain include tunnelling.", "By the fitted force constants, the lowest optical mode at Γ is 122 cm⁻¹, with 75% of its kinetic energy on Sn and 17% on Ni; and the lowest mode of the waves that double the cell, at q = (1/2, 0, 1/2), is 79 cm⁻¹, with 60% of its kinetic energy on Sn, 21% on O (11% on O1) and 14% on Ni. A mode can be low because its atoms are heavy, so these shares needn't show which atom is held most loosely.", "A separate calculation of its harmonic spectrum, by frozen waves, found no imaginary mode at its own wavevectors."]}, "run_times": {"this_property": ["Drawing of randomly displaced supercells: 3 s on 4 vCPUs (AMD EPYC).", "r²SCAN+U single point, 54 runs (spin-polarised): from 18 s (112 atoms, 2 k-points) to 76 s (140 atoms, 6 k-points) on 16 vCPUs (AMD EPYC), summing to 33 min.", "PBEsol+U single point (28 atoms, 36 k-points, spin-polarised): 22 s on 4 vCPUs (AMD EPYC).", "PBEsol+U single point (28 atoms, 120 k-points, spin-polarised): 12 s on 16 vCPUs (AMD EPYC).", "PBEsol+U relaxation (28 atoms, 36 k-points, spin-polarised, 5 steps): 12 s on 16 vCPUs (AMD EPYC).", "PBEsol+U single point with band energies, 2 runs (28 atoms, 120 k-points, spin-polarised): 12 s (bands at 4 k-points) and 26 s (bands at 72 k-points) on 16 vCPUs (AMD EPYC).", "PBEsol+U DFPT permittivity and Born charges with their ground state (28 atoms, 54 k-points, further k-points of its own for the field's response, spin-polarised): 65 s on 16 vCPUs (AMD EPYC).", "phono3py and FourPhonon, phonon Boltzmann transport with three-phonon scattering and randomly sampled four-phonon processes, after a fit of force constants to given forces (14 atoms, 630 three-phonon q-points): 3.5 min on 16 vCPUs (Intel Xeon).", "Together these used 10 vCPU-hours."]}}